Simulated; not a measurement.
{"formula": "C6H4Br2S", "space_group": "P2_1/c", "property": "relaxed structure and formation energy", "method": {"name": "r²SCAN+rVV10", "program": "dft", "known_error": "On molecular and organic crystals with hydrogen in our tests, none with a Hubbard U, it put 14 formation energies 0.1 eV per atom below their measured enthalpies, and made volumes 5% too small, on average. Its competing phases and elements may have used any of our builds. Put on one zero, their energies agreed within 0.13 meV per atom in nine of ten, but about one magnetic run in fifty ended in another state."}, "notes": ["A learned potential took the relaxation's first steps, and DFT finished it. No distortion of lower symmetry was looked for, except any that an order of spins or orbitals brings, so the crystal may be unstable against one.", "The hull is built from a list of measured and predicted phases of these elements, in the same method. Most of those were relaxed by a learned potential and then loosely by DFT, which in a few left the potential's cell as it was.", "The formation energy leaves out zero-point energy, which matters with so much hydrogen.", "The cohesive energy is relative to free atoms, and not to free molecules.", "An organic compound can lie far above the hull and still keep, since its bonds change only over high barriers.", "The groups are judged by their atoms' distances, and leave out bonds to metals.", "A label such as C1 counts that element's sites, in the structure's order.", "The formation energy is relative to graphite, H₂ molecules, orthorhombic S₈ and solid Br₂.", "Our list of phases has no other structure of this formula, so none was compared.", "In a crystal of molecules, the gap in r²SCAN+rVV10 was typically 35 to 45% narrower than by G₀W₀ in our tests."], "values": {"formation_energy_eV_per_atom": 0.11, "energy_above_hull_meV_per_atom": 248, "cohesive_energy_eV_per_atom": 4.63, "band_gap_eV": 2.74, "gap_is_direct": true, "least_direct_gap_eV": 2.74, "density_g_per_cm3": 2.46, "volume_Å3_per_atom": 13.94, "magnetic_order": "none", "covalent_groups_of_non_metals_per_formula_unit": {"C6H4Br2S": 1}, "dimensions_of_bonding": 0, "is_polar": false, "nearest_neighbours_Å": {"C–H": 1.08, "C–C": 1.34, "C–S": 1.71, "C–Br": 1.88}, "neighbours": {"C1": "2 C at 1.38 and 1.43 Å (123° apart) and 1 S at 1.74 Å", "C2, C3 and C6": "1 H at 1.08 to 1.09 Å and 2 C at 1.34 to 1.43 Å (C–C–C 112 to 131°)", "C4": "1 C at 1.34 Å and 2 Br at 1.88 and 1.89 Å", "C5": "1 H at 1.08 Å, 1 C at 1.37 Å and 1 S at 1.71 Å (C–C–S 112°)", "H1, H2, H3 and H4": "1 C at 1.08 to 1.09 Å", "S": "2 C at 1.71 and 1.74 Å (92° apart)", "Br1 and Br2": "1 C at 1.88 to 1.89 Å"}, "lowest_mixture_of_other_formulas": [{"formula": "C", "share_of_atoms": 0.462}, {"formula": "H3SBr", "space_group": "R3m", "share_of_atoms": 0.385, "formation_energy_eV_per_atom": -0.253, "structure_is_from": "OQMD"}, {"formula": "HBr", "space_group": "Cmc2_1", "share_of_atoms": 0.154, "formation_energy_eV_per_atom": -0.264, "structure_is_from": "the Materials Project"}], "energy_above_that_mixture_meV_per_atom": 248}, "measured": ["Measured at 173 K: a = 9.684 Å, b = 7.238 Å, c = 11.484 Å and β = 109.16° (Clément et al., Acta Crystallographica E, 2011; COD 2229099). The relaxed volume is 4.7% smaller. In the measured cell, the relaxed fractional coordinates put every atom but H within 0.05 Å of its measured place, and every H within 0.21 Å. A measured place of H is often rough, above all where it was found with X-rays, which hardly see H and put it too near the atom that it is bonded to.", "Measured: volume 14.62 Å³/atom (173 K, diffraction)."], "structure": {"cell": {"a": 9.603, "b": 7.061, "c": 11.358, "beta": 109.79}, "sites": [["C", "4e", 0.0489, 0.1927, 0.4292], ["C", "4e", 0.0977, 0.7461, 0.0776], ["C", "4e", 0.1755, 0.2466, 0.0229], ["C", "4e", 0.2296, 0.7061, 0.1635], ["C", "4e", 0.2813, 0.0741, 0.4056], ["C", "4e", 0.3075, 0.1871, 0.5089], ["H", "4e", 0.101, 0.6642, 0.5006], ["H", "4e", 0.171, 0.1584, 0.0995], ["H", "4e", 0.361, 0.0051, 0.3719], ["H", "4e", 0.417, 0.2212, 0.5725], ["S", "4e", 0.0965, 0.0488, 0.3248], ["Br", "4e", 0.2573, 0.5508, 0.3042], ["Br", "4e", 0.4063, 0.6907, 0.6526]], "relaxed_in": "r²SCAN+rVV10", "before_relaxation": {"source": "a measured one from the Crystallography Open Database", "space_group": "P2_1/c", "cell": {"a": 9.684, "b": 7.238, "c": 11.484, "beta": 109.16}, "sites": [["C", "4e", 0.047, 0.1932, 0.428], ["C", "4e", 0.0999, 0.7441, 0.0803], ["C", "4e", 0.1723, 0.2471, 0.0213], ["C", "4e", 0.2287, 0.7054, 0.1647], ["C", "4e", 0.2787, 0.0784, 0.4061], ["C", "4e", 0.303, 0.1866, 0.508], ["H", "4e", 0.1061, 0.6818, 0.5139], ["H", "4e", 0.1695, 0.1695, 0.0873], ["H", "4e", 0.3545, 0.0229, 0.3826], ["H", "4e", 0.3974, 0.2143, 0.5637], ["S", "4e", 0.0963, 0.0534, 0.325], ["Br", "4e", 0.2551, 0.5543, 0.3033], ["Br", "4e", 0.4043, 0.6953, 0.654]]}}, "notes_on_the_results": {"notes": ["The strongest bonds, judged by their lengths, form separate C₆H₄SBr₂ groups, and the shortest contact between those is H–H at 2.53 Å. Between atoms other than H it is C–Br at 3.39 Å.", "The relaxed crystal is itself among the listed phases, and the Materials Project or the COD lists a sample in its space group.", "No moments survive from a start with parallel spins.", "The band gap is direct, at a point near k = (0.5, 0.08, 0). Here k is in the reciprocal axes of the conventional cell."]}, "run_times": {"relaxation_and_ground_state": ["The learned potential PET-MAD, first guess at the structure, which DFT may not use (52 atoms): 28 s on 4 vCPUs (AMD EPYC).", "r²SCAN+rVV10 single point (52 atoms, 12 k-points, spin-polarised): 10 s on 16 vCPUs (AMD EPYC).", "r²SCAN+rVV10 relaxation (52 atoms, 12 k-points, 13 steps): 99 s on 4 vCPUs (Intel Xeon 6975P-C).", "r²SCAN+rVV10 relaxation (52 atoms, 60 k-points, 2 steps): 21 s on 16 vCPUs (Intel Xeon).", "r²SCAN+rVV10 single point with band energies, 2 runs (52 atoms, 18 k-points): 13 s (bands at 21 k-points) and 35 s (bands at 61 k-points) on 16 vCPUs.", "r²SCAN+rVV10 single point with band energies (52 atoms, 18 k-points, bands at 23 k-points): 46 s on 4 vCPUs (Intel Xeon).", "Together these used 33 vCPU-minutes."]}}